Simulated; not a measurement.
{"formula": "CdAl4As4Se", "space_group": "R3m", "property": "point defect", "of": {"defect": "Mg on Al's site", "site": ["Al", "3a", 0, 0, 0.5944]}, "method": {"name": "r²SCAN supercell at one k-point, searched from several starting structures in PBEsol, corrected for its size, and set against HSE06's band edges", "program": "VASP 6.6.1, with our DFT code for the band edges and the permittivity, and pydefect 0.10.1 for the correction", "known_error": "Twenty-four acceptors' levels were 0.26 eV from measured ones on average, and mostly too deep, and localised holes were up to 0.8 eV too deep; formation energies were 0.5 eV off for Schottky and Frenkel pairs, nearly all in halides, and a like calculation of neutral oxygen vacancies was 0.8 eV off."}, "notes": ["Only the nearest neighbours are listed, so longer bonds may be left out.", "The remaining notes are on the crystal's structure and ground state.", "The gap in r²SCAN is typically 20 to 30% too narrow, by our tests."], "caution": "Some of these results are doubtful; see the notes after them.", "structure": {"cell": {"a": 4.05, "c": 50.354}, "sites": [["Cd", "3a", 0, 0, 0], ["Al", "3a", 0, 0, 0.1964], ["Al", "3a", 0, 0, 0.4], ["Al", "3a", 0, 0, 0.5944], ["Al", "3a", 0, 0, 0.7982], ["As", "3a", 0, 0, 0.0512], ["As", "3a", 0, 0, 0.2455], ["As", "3a", 0, 0, 0.4491], ["As", "3a", 0, 0, 0.8473], ["Se", "3a", 0, 0, 0.642]], "relaxed_in": "r²SCAN", "starting_structure": "a calculated one, made by putting other elements into a structure from the Materials Project or the Crystallography Open Database and relaxing it with the learned potential PET-OMat"}, "values": {"host_band_gap_eV": 2.24, "stable_charges": [0, -1], "further_charges_may_be_stable": true, "transition_levels": [{"charges": "0/-1", "above_valence_band_eV": 0.23, "below_conduction_band_eV": 2.01}], "formation_energy_with_fermi_level_at_valence_band_top_eV": {"0": 1.32, "-1": 1.55}, "formation_energy_with_fermi_level_in_mid_gap_eV": 0.43, "growth_for_these_energies": {"favours_the_defect": "most", "chemical_potentials_from_elements_at_0_K_eV": {"Mg": -1.65, "Al": -1.15}, "in_equilibrium_with": ["the phases into which the crystal would decompose, in its place", "solid AlAs from the Materials Project", "solid CdSe from the Materials Project", "solid Cd₃As₂ from the Materials Project", "solid CdAs₂ from the Materials Project", "solid MgSe from the Materials Project"]}, "unpaired_electrons": {"0": 1, "-1": 0}}, "ground_state": {"method": "r²SCAN", "program": "our DFT code", "energy_above_hull_meV_per_atom": 11, "magnetic_order": "none"}, "notes_on_the_results": {"notes": ["Charges from +1 to −1 were calculated, in a supercell of 70 atoms whose images lie 10.7 Å apart. There, at one mean-value k-point, away from Γ, VASP relaxed ten defect structures with PBEsol, and then, with r²SCAN, the best at each charge that the defect held. A relaxation stops, often at its first step in the second functional, once it is predicted to gain under 4 meV more in the first or 8 meV in the second, and that gain is counted. One that runs out of steps may have up to 50 meV left. The size correction (after Kumagai and Oba) uses a static permittivity of 10.2 to 10.5 by axis. Of three sites it is on the one that is lowest at a charge of −1, by 0.33 and 0.47 eV in PBEsol. Its other charges were started only there, and on another site its levels may differ. Of the four sites that Al has, only three were calculated.", "Aligned by the mean electrostatic potential, HSE06's valence-band top lies 0.24 eV below r²SCAN's, and its conduction-band bottom 0.07 eV above r²SCAN's, whose gap is 1.93 eV with the supercell's settings. Unless it is said below, a deep level stays put while those edges move, so its depth changes by that edge's shift.", "At the level (0/−1) the hole is localised on a single As (one with 3 Al and 1 Mg neighbours), though it is at the point of spreading. Its energy is taken from the orbital that it empties, in the distorted cell with that orbital filled, since r²SCAN would spread it out, and moves with the valence-band top from r²SCAN to HSE06. In our tests holes that spread this far over their neighbours came out 0.2 to 0.3 eV too deep in a cell of the usual size. So this acceptor may really be shallow. It isn't known whether the defect can turn positive, since no starting structure put a second hole into the first one's distortion.", "At a charge of −1, it has 1 Se at 2.51 Å and 3 As at 2.56 Å, where Al had 1 Se at 2.40 Å and 3 As at 2.47 Å. At a charge of 0 the defect has the localised hole. 30% of its orbital is on one As, with 33% in all on four more As nearby. The first As's 3 bonds to Al, of 2.43 Å, lengthen by between 0.00 and 0.04 Å, and its bond to Mg, of 2.56 Å, lengthens by 0.25 Å. The As moves 0.20 Å relative to those neighbours.", "These energies put the crystal 11 meV per atom above its competing phases of other formulas, which is within the functional's error, so it is taken as level with them, which narrows the chemical potentials' range or fixes them.", "The following capture's numbers are only for information, and aren't settled, since the carrier is loosely trapped, and in GaN such a one's emission came out 0.8 eV too low. At a charge of 0 the defect can capture an electron from the conduction-band bottom, which frees 2.01 eV. The atoms then move, by 2.5 amu^½ Å in mass-weighted distance, and give 0.42 eV to phonons, so the emission peaks at 1.59 eV. Of that relaxation, 0.06 eV is the correction for the cell's size, mostly for the ions' polarisation beyond it. The motion and its forces are only those within the cell. By the forces that set off that motion, the phonons' mean energy is 35 meV, and so the Huang–Rhys factor is 12. That makes the band 0.28 eV wide at half its height in the cold, and 0.37 eV at 300 K. The two states' parabolas cross 1.5 eV up, which is the classical barrier to capture without light. Any error in HSE06's gap passes into these energies.", "With the Fermi level less than 0.69 eV below the conduction-band bottom its energy is below zero, so it would form until it had pushed the Fermi level back."]}, "run_times": {"this_property": ["Our DFT code, r²SCAN single point (10 atoms, 49 k-points): 10 s on 4 vCPUs (AMD EPYC).", "Our DFT code, HSE06 single point with band energies (10 atoms, 49 k-points, bands at 1 k-point): 46 s on 16 vCPUs (AMD EPYC).", "Our DFT code, r²SCAN single point with band energies (10 atoms, 100 k-points, bands at 4 k-points): 12 s on 4 vCPUs (AMD EPYC).", "Our DFT code, r²SCAN DFPT Γ-point phonons, permittivity and Born charges with their ground state (10 atoms, 100 k-points, 675-point k-mesh for the density and further k-points of its own for the field's response): 54 s on 16 vCPUs (AMD EPYC).", "pydefect, finite-size charge corrections, 12 runs: 2 to 4 s each on 4 vCPUs, summing to 33 s.", "Its runs, timed or not, include those on the perfect crystal, and any on an element, but not those behind its hull of competing phases."]}}